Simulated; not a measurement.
{"formula": "CeCoIn5", "space_group": "P4/mmm", "property": "relaxed structure and ground state", "method": {"name": "vdW-DF-cx", "program": "VASP 6.6.1", "in_general": "The crystal is relaxed with density functional theory in VASP, a plane-wave PAW code, using vdW-DF-cx, a nonlocal van der Waals functional, with spin. DFT starts from a learned potential's guess (PET-MAD or PET-OMat) where that lies near the starting structure, and from the starting structure too where the guess goes far. A few collinear magnetic orders are tried wherever a moment survives, and the relaxation keeps the starting symmetry unless such an order lowers it. All this is at 0 K, for perfectly ordered crystals, without zero-point energy, spin–orbit coupling or a Hubbard U. VASP gives the energies, forces and stresses, and our own optimiser moves the atoms and the cell, with the stress corrected for the finite cutoff.", "caveats": ["A partly filled f shell can have several states, which VASP didn't search, so this one may not be the lowest. We haven't tested this functional against measurements on such crystals."]}, "notes": ["Ce's 4f electrons are in the valence. Functionals often place such levels poorly, and we haven't tested vdW-DF-cx on them.", "A partly filled f shell can have several states, which VASP didn't search, so this one may not be the lowest. We haven't tested this functional against measurements on such crystals."], "caution": "Some of these results are doubtful; see the notes after them.", "values": {"volume_Å3_per_atom": 22.2, "density_g_per_cm3": 8.26, "formation_energy_eV_per_atom": -0.27, "band_gap_eV": 0.0, "magnetic_order": "ferromagnetic", "net_spin_moment_μB_per_formula_unit": 0.86, "largest_atomic_spin_moment_μB": 0.69}, "structure": {"cell": {"a": 4.566, "c": 7.453}, "sites": [["Ce", "1a", 0, 0, 0], ["Co", "1b", 0, 0, 0.5], ["In", "1c", 0.5, 0.5, 0], ["In", "4i", 0, 0.5, 0.308]], "relaxed_in": "vdW-DF-cx", "starting_structure": "a measured one from the Crystallography Open Database", "before_relaxation": {"space_group": "P4/mmm", "cell": {"a": 4.601, "c": 7.54}, "sites": [["Ce", "1a", 0, 0, 0], ["Co", "1b", 0, 0, 0.5], ["In", "1c", 0.5, 0.5, 0], ["In", "4i", 0, 0.5, 0.3103]]}}, "measured": ["Measured at an unlisted temperature: a = 4.601 Å and c = 7.540 Å (Izvestiya Akademii Nauk SSSR, Metally, page 213, 1989; COD 1524640). The relaxed volume is 2.6% smaller. In the measured cell, the relaxed fractional coordinates put every atom within 0.02 Å of its measured place."], "notes_on_the_results": {"notes": ["Relaxed CeCoIn₅: space group P4/mmm, 7 atoms in the primitive cell, 22.20 Å³ per atom, 8.26 g/cm³", "Neighbours: Ce has 12 In (4 at 3.23 and 8 at 3.24 Å) [cuboctahedron]. Co has 8 In at 2.69 Å [cube]. In1 has 4 Ce at 3.23 Å and 8 In at 3.24 Å [cuboctahedron]. In2 has 2 Co at 2.69 Å, 7 In (1 at 2.86, 4 at 3.23 and 2 at 3.24 Å) and 2 Ce at 3.24 Å. The shortest Ce–Co distance is 3.73 Å.", "Formation energy: −0.270 eV per atom, from fcc Ce (space group Fm-3m), ferromagnetic hcp Co (space group P6_3/mmc) and tetragonal In (space group I4/mmm).", "Magnetism: undecided, since the lowest states are too close to rank with confidence. One has opposed spins and no net moment, and the results here are for another, which is ferromagnetic, with a net moment of 0.86 μB per formula unit (μ₀M = 0.065 T). The moments within atomic spheres, whose radii are about 0.4 of each atom's shortest bond and so grow with it, are Ce 0.69 μB.", "This is the lowest state found from eight collinear starts. On the structure relaxed from parallel spins, rougher runs with fewer k-points give the states these energies in meV per Ce, by the share of Ce–Ce pairs that are opposed: parallel, 0; none at 4.57 Å, none at 6.46 Å and all at 7.45 Å, +1.6; half at 4.57 Å, all at 6.46 Å and none at 7.45 Å, +7.1; half at 4.57 Å, all at 6.46 Å and all at 7.45 Å, +8.3; all at 4.57 Å, none at 6.46 Å and none at 7.45 Å, +11.9. With the full k-points, and relaxed only where that promised a gain, the best other state lies 6.1 meV per Ce higher. The list leaves out further states, from +15.4 up.", "Band gap (vdW-DF-cx): none, so it is a metal. The density of states at the Fermi level, averaged over about 0.1 eV, is 0.96 per eV per atom. Its spin polarisation is 47%, in favour of the majority spin."]}, "run_times": {"this_calculation": ["VASP, vdW-DF-cx single point, 17 runs: from 2.3 min (7 atoms, 150 k-points, light settings) to 81 min (14 atoms, 144 k-points, spin-polarised) on 16 vCPUs (AMD EPYC), summing to 6.3 h.", "VASP, vdW-DF-cx single point (28 atoms, 54 k-points, spin-polarised, light settings): 1.8 h on 32 vCPUs (AMD EPYC).", "The learned potential PET-OMat, finite-difference Hessian to precondition DFT's relaxation, 2 runs (7 atoms): 10 to 13 s each on 4 vCPUs (AMD EPYC).", "VASP, vdW-DF-cx relaxation, 2 runs (7 atoms, 128 k-points, spin-polarised, 4 steps): 22 to 25 min each on 16 vCPUs (AMD EPYC).", "VASP, vdW-DF-cx single point with band energies (7 atoms, 288 k-points, bands at 88 k-points, spin-polarised): 12 min on 16 vCPUs (AMD EPYC).", "Together these used 175 vCPU-hours."]}}